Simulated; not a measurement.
{"step": "Ir(PF3)3* → Ir(PF3)2* + PF3*", "face": "Ir(111)", "about": "Part of a network of reactions for the thermal atomic layer deposition of Ir on itself. In rev-vdW-DF2's tests of this slab with Cl, CO and an adatom, a finer k-mesh than the energies' moved an energy of adsorption by up to 0.02 eV (1.0%), a wider cell (where the site was the same) by 0.05 eV (2.3%), and more held layers by 0.06 eV (2.9%), where the percentages are of those energies' mean size.", "method": "Plane-wave PAW DFT in our DFT code. rev-vdW-DF2 made the structures and vibrations, from starts that learned potentials proposed, and r²SCAN+rVV10, optB88-vdW and RPBE are single points on those structures. optB88-vdW is close kin to rev-vdW-DF2, so their agreement shows little, and RPBE has no dispersion, so it binds large fragments too weakly. A star marks what is adsorbed. Each fragment is alone in its cell on a clean face, where a film that grows is crowded and rough. Energies are electronic, with no zero-point energy unless they say so. The slab is Ir150, with its lowest 100 atoms held, in a cell of 1.61 nm² by 30 Å, with a dipole correction. Its k-mesh is 2×2 shifted for structures and 3×3 shifted for energies, which are extrapolated from a Gaussian smearing of 0.2 eV. Each energy had a search for lower electronic states. rev-vdW-DF2's also tested for a magnet, and the other methods have spin only where it found one. Wavenumbers are with the slab held still, so by the reduced mass the stretch of a bond to one of its atoms is too low, by up to about half where that atom is much the lighter. Reactants and products are each at their lowest found, and apart, from runs that aren't among those timed here. Atoms count as bonded within 1.22 times the sum of their covalent radii plus 0.1 Å, and hollows of different stacking aren't told apart.", "search": "The learned potential PET-MAD began 18 scans and 40 guesses with the bonds half made, and refined the lowest, which it also tried at 24 other places. Another learned potential climbed from 32 copies of the lowest tops. DFT tried 2 of the lowest paths, and a lower one may exist. Moves between sites and conformers are taken to be faster than the step. One calculator jumped between all these structures, which is the likely cause of any warning on its trajectory's energy.", "known_errors": ["Against 15 barriers of small molecules on Ru, Rh, Ir and NiAl, derived from measurements (three are those of functionals that match molecular beams, one of them RPBE), the mean absolute error was 0.41 eV (46% of the mean size) in rev-vdW-DF2, 0.50 (55%) in r²SCAN+rVV10, 0.35 (39%) in optB88-vdW and 0.16 (18%) in RPBE. On average rev-vdW-DF2 put the 7 from the gas 0.56 eV (77%) too low, the 5 splittings on the surface 0.29 eV (31%) too low and the 3 recombinations 0.28 eV (22%) too high. In rev-vdW-DF2, 29 differences between them of over 0.2 eV (0.87 on average) were 58% off, and 86% had the right sign. So rev-vdW-DF2 missed our pass mark (0.2 eV and 25%, with differences under 50% off and 85% right in sign). RPBE met it. Trends between faces are barely tested. No measured case had a halogen, a precursor or a large ligand, or was on Mo or a silicide.", "In all 26 whole reactions that were checked against tabulated enthalpies (of metal halides, carbonyls and RuO₄), all four methods put the way from the gaseous precursor to the film too far uphill, by a mean 1.6 to 1.9 eV a molecule (47% to 57% of the mean size). Their spread doesn't show this error, and how it's shared among the steps is unknown.", "A random 162 steps were searched again on PET-MAD alone, about three times as hard and from another seed. In rev-vdW-DF2 its top was over 0.1 eV lower (about 14% of a typical barrier) in 24, and that much higher in 11. Only 10 of the lower ones were converged saddles that lead to the products, and those were at most 0.5 eV lower.", "As a test of the program alone, VASP made r²SCAN+rVV10 single points on the same structures for 1099 steps of smaller fragments without spin. Its barriers differed from our DFT code's by a mean 0.004 eV (0.6% of their mean size), and by at most 0.03."], "outcome": "On the lowest proposed path DFT found no saddle, and its start relaxed straight to the products. The top is no stationary point: DFT relaxed it with its reacting coordinates held where PET-MAD's path was highest, and with springs on any other bond within the adsorbate that was about to part.", "reaction_energy_eV": {"rev-vdW-DF2": -0.26, "r²SCAN+rVV10": -0.36, "optB88-vdW": -0.25, "RPBE": -0.37, "range": "0.12 eV, 39% of their mean size (0.11 eV without RPBE)", "signs": "agree"}, "in_rev-vdW-DF2": {"apart": {"Ir(PF3)3*": "Ir to 3 Ir", "Ir(PF3)2*": "Ir to 3 Ir", "PF3*": "P to 1 Ir"}, "along_the_path": {"top": {"eV_against_the_top_on_the_structures_mesh": 0.0, "parting_Ir1–P3_Å": 2.73, "bonded": "Ir to 3 Ir; P to 1 Ir"}, "after": {"eV_against_the_top_on_the_structures_mesh": -0.35, "parting_Ir1–P3_Å": 3.5, "bonded": "Ir to 3 Ir; P to 1 Ir"}}, "at_the_top": {"bonds_to_the_slab_Å": {"Ir1–Ir(s)": [2.58, 2.58, 3.05], "P3–Ir(s)": [2.22]}, "own_bonds_Å": {"Ir1–P3": 2.73, "F2–P3": 1.58, "P3–F4": 1.61, "P3–F5": 1.58, "Ir1–P7": 2.19, "F6–P7": 1.58, "P7–F8": 1.57, "P7–F9": 1.57, "Ir1–P11": 2.19, "F10–P11": 1.57, "P11–F12": 1.57, "P11–F13": 1.58}, "bader_charge_e": 0.05, "bader_charges_e": {"Ir1": -0.18, "F2": -0.8, "P3": 2.41, "F4": -0.8, "F5": -0.8, "F6": -0.8, "P7": 2.48, "F8": -0.79, "F9": -0.8, "F10": -0.8, "P11": 2.48, "F12": -0.79, "F13": -0.8}, "work_function_eV": {"clean": 5.75, "with_it": 5.91}, "d_band_centre_of_the_bonded_atoms_when_clean_eV": -2.13, "largest_move_of_a_slab_atom_Å": 0.33, "structure_Å": "Ir1 0.00 0.00 2.14; F2 1.24 2.51 3.50; P3 0.00 2.70 2.54; F4 0.00 4.30 2.78; F5 -1.24 2.51 3.50; F6 2.14 -1.97 3.53; P7 1.63 -0.47 3.52; F8 1.47 -0.29 5.07; F9 3.04 0.22 3.36; F10 -3.03 0.22 3.37; P11 -1.63 -0.48 3.51; F12 -1.46 -0.31 5.07; F13 -2.13 -1.98 3.52; Ir(s) 1.44 0.12 0.00; Ir(s) 0.00 -2.21 0.05; Ir(s) -1.44 0.11 0.00; Ir(s) -0.01 2.48 0.33"}}, "notes": ["Whatever has over nine atoms other than H is in a wider cell than the rest. Each energy is taken against its own cell's clean slab."], "run_times": ["a search for a fragment's poses with the learned potential PET-MAD (163 atoms): 2,163 s on 16 vCPUs (AMD EPYC).", "a search for a step's saddles with the learned potential PET-MAD (163 atoms): 2,243 s on 16 vCPUs (AMD EPYC).", "rev-vdW-DF2 search for a saddle and its ends in our DFT code, with the learned potential PET-MAD choosing the steps, 2 runs (163 atoms): 1,141 to 1,412 s each on 16 vCPUs (AMD EPYC).", "rev-vdW-DF2 relaxation of a slab in our DFT code (150 atoms): 177 s on 16 vCPUs (AMD EPYC).", "a run of our DFT code that needed more memory, 2 runs (150 to 163 atoms): 260 to 287 s each on 16 vCPUs (AMD EPYC).", "rev-vdW-DF2 single point on a slab in our DFT code, with a search for lower electronic states, 2 runs (150 to 163 atoms): 771 to 962 s each on 32 vCPUs (AMD EPYC, Intel Xeon).", "r²SCAN+rVV10 single point on a slab in our DFT code, with a search for lower electronic states, 2 runs (150 to 163 atoms): 475 to 1,246 s each on 16 vCPUs (AMD EPYC).", "optB88-vdW single point on a slab in our DFT code, with a search for lower electronic states, 2 runs (150 to 163 atoms): 189 to 196 s each on 16 vCPUs (AMD EPYC).", "RPBE single point on a slab in our DFT code, with a search for lower electronic states, 2 runs (150 to 163 atoms): 123 to 250 s each on 16 vCPUs (AMD EPYC, Intel Xeon).", "rev-vdW-DF2 single point on a slab in our DFT code, with a search for lower electronic states (150 atoms): 111 s on 16 vCPUs (AMD EPYC).", "searches for saddles and their ends with a learned potential, and not DFT (163 atoms): 27 s on one shared H100.", "rev-vdW-DF2 force constants of an adsorbate by finite differences in our DFT code, 3 runs (163 atoms): 1,297 to 2,226 s each on 16 vCPUs (AMD EPYC)."]}